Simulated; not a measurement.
{"what": "Modifying a surface, as before an etch: added O, on bare RuAl(110)", "coverage": "4 O atoms in the cell, which is 4.0 per nm², or 1/2 for each (1×1) cell of the unreconstructed face", "series": "The coverage changes, through 1, 4, 8, 12, 16 and 24 in the cell.", "method": "Plane-wave PAW DFT in our DFT code, with a smooth cutoff centred on 570 eV, a Γ-centred 3×3 mesh, a dipole correction, and Gaussian smearing of 0.2 eV, extrapolated to zero. Slabs and gases were relaxed in r²SCAN+rVV10. RPBE and rev-vdW-DF2 are single points on the r²SCAN+rVV10 structures and lattice, and of those only rev-vdW-DF2 has dispersion. The cell keeps the untreated lattice, so a modified layer can be strained. Energies have no zero-point, thermal or spin–orbit terms, and none is a barrier. Each slab's energy had a search for lower electronic states, spin-polarised ones included. Each gas is the lowest of a few shapes, in each functional's own lowest spin, which needn't be the measured ground state.", "starting_surface": "Al₃₂Ru₃₂, over 100.2 Å². The slab was cut from the bulk crystal, with 4 atomic layers. The lowest 2 are held at the bulk's places. In r²SCAN+rVV10 this slab is slightly lower with weak magnetic moments, which may be an artefact of the functional.", "search": "Basin hopping with short anneals, on the learned potentials PET-MAD-XS and PET-MAD-S (1.6), which have no spin, tried 8,244 structures, with the added atoms on the surface, in its bonds and beneath it. The lowest structures at a lower coverage (repeated at other sites), at a neighbouring coverage (after a further search) and with other added elements were also tried here, first on a learned potential. The structure shown was missed by this coverage's own search, and found by a further search from a neighbouring coverage's lowest. The surface's own atoms could move, but none was added or lost. A structure didn't count if a molecule had come off, if two like added atoms had bonded, if one lay among the held atoms, or if it stood over 6 Å above the starting top. DFT calculated 17 of them and relaxed 9, with PET-MAD-S choosing the optimiser's steps. The lowest in this cell needn't be the real surface's form, nor one that it can reach.", "known_errors": "This kind's check against measurements passed for structures, and missed for energies and levels. In r²SCAN+rVV10, 25 bond lengths of adatoms on metals, Si and Ge were off by a mean 1.3% (0.03 Å), and the commonest site was right in all 30 layers, though for I on Ni(100) the lowest structure was a rebuilt one, and not the measured overlayer. It overbound H, O, Cl and I on metals by a mean 12% of the bond to the free atom (0.41 eV in 14 cases, against a mark of 8%), and by 28% in the four with a halogen. On those 14, rev-vdW-DF2 erred by 12% and RPBE by 5%. They take the lowest calculated coverage, which can be below the measured one. In r²SCAN+rVV10, eight changes of a work function, ionisation energy or electron affinity were off by a mean 38% (0.51 eV, against a mark of 25%), and 11 of 12 measured signs were right. The largest error was 87% (2.6 eV), for O on diamond, where the search found a rebuilt layer that the real surface needn't have. Against nine measured enthalpies of reactions among main-group gases, the bare electronic energies were off by a mean 2% (0.16 eV) in r²SCAN+rVV10, 8% in RPBE, 5% in rev-vdW-DF2 and 2% in HSE06. Against four of tungsten's fluorides, which also lack spin–orbit coupling, r²SCAN+rVV10 overbound by a mean 7% (0.9 eV). Removal energies haven't been checked against measurements, and aren't etch rates. They can jump by several eV between coverages, with how well the hole heals. Of about 1,600 whose remaining atoms another calculation also reached, a fifth were over 10% lower with the rest in its lowest known form. RPBE's removal energies can be far below the others'. In one test each on Si, TiN and HfO₂, relaxing the slabs in RPBE at its own volume raised them by 1, 5 and 19% (up to 0.65 eV), which closed under a fifth of that difference. A second search, twice as hard and from another seed, ended over 0.05 eV a cell above or below the first in 3 of 78 plain overlayers, and in 33 of 76 rebuilt layers. Those 33 differed by a median 3% of the mean reaction energy (0.04 eV), and four by over 10%. On the same structures and one k-point, VASP differed from our DFT code by a mean 0.7% in both 173 reaction energies (0.01 eV) and 100 removal energies (0.03 eV). Lower structures can still have been missed. A rebuilt layer's shift of levels depends on the structure that its search ended in, which all the methods share. In 76 such layers a second search moved it by a mean 22% (0.24 eV) in r²SCAN+rVV10, and by up to 2 eV, with a change of sign. It moved 78 plain overlayers' shifts by a mean 4%, and seven of those by 0.05 to 0.5 eV.", "doubts": ["Some of these results are doubtful; see the notes after them."], "lowest_structure_in_r²SCAN+rVV10": "Back bonds broken in the cell: 32. Added atoms that lie beneath a neighbour: 0. Atoms other than H, N, O, S and halogens that lie over 1.2 Å from the starting places that they best match: 4 Al (up to 2.8 Å) and 4 Ru (up to 2.4 Å). With so many moved, another matching of the atoms could give far fewer broken and new bonds. New bonds among the surface's own atoms: 16 Ru–Ru and 4 Al–Ru.", "reaction_energies_eV (negative is downhill)": [{"reaction": "1/2 O₂(g) → O(surface)", "mean_from_the_starting_surface": {"r²SCAN+rVV10": -3.79, "RPBE": -3.16, "rev-vdW-DF2": -3.75}, "methods_on_its_sign": "they agree", "mean_from_1_to_4_in_the_cell": {"r²SCAN+rVV10": -3.96, "RPBE": -3.35, "rev-vdW-DF2": -3.96}}, {"reaction": "O(g) → O(surface)", "mean_from_the_starting_surface": {"r²SCAN+rVV10": -6.62, "RPBE": -6.06, "rev-vdW-DF2": -6.84}, "methods_on_its_sign": "they agree"}, {"reaction": "H₂O(g) → O(surface) + H₂(g)", "mean_from_the_starting_surface": {"r²SCAN+rVV10": -1.3, "RPBE": -0.8, "rev-vdW-DF2": -1.33}, "methods_on_its_sign": "they agree"}], "taking_off_an_atom": {"about": "The energy to take one atom of the surface into the gas, alone or with ligands from within 5 Å. PET-MAD-S ranked up to 12 unlike atoms that have enough within that reach, mostly with only their own and the nearest others, and DFT relaxed what the easiest of those left behind. That had no further search, so each value is an upper bound on its reaction's energy in this cell. A lone atom was taken from a modified site. Bonds and moves are net changes, since a like atom can drop into the hole. Only these products were tried.", "from_this_surface": [{"leaves_as": "AlO(g)", "its_unpaired_electrons_in_r²SCAN+rVV10": 1, "energy_eV": {"r²SCAN+rVV10": 8.28, "RPBE": 7.01, "rev-vdW-DF2": 7.76}, "methods_on_the_sign": "they agree", "bonds_cut": {"Al–Ru": 2, "Al–O": 3}, "net_bonds_gained_by_the_rest": {"Al–Ru": 1, "Al–Al": 2, "Ru–O": 1}, "its_ligands": "It had 1 of its 1 ligand already.", "atoms_tried": 2, "largest_move_of_the_rest_Å": 0.75, "doubts": ["Some of these results are doubtful; see the notes after them."], "notes_on_the_results": {"doubts": ["It's magnetic in r²SCAN+rVV10 (3.2 μB over all atoms) but hardly or not at all in RPBE, so that may be r²SCAN's known excess of magnetism."]}}], "from_the_starting_surface": [{"leaves_as": "Ru(g)", "its_unpaired_electrons_in_r²SCAN+rVV10": 4, "energy_eV": {"r²SCAN+rVV10": 7.37, "RPBE": 6.73, "rev-vdW-DF2": 7.73}, "methods_on_the_sign": "they agree", "bonds_cut": {"Al–Ru": 6}, "atoms_tried": 1, "largest_move_of_the_rest_Å": 0.07, "doubts": ["Some of these results are doubtful; see the notes after them."], "notes_on_the_results": {"doubts": ["It's magnetic in r²SCAN+rVV10 (4.3 μB over all atoms) but hardly or not at all in RPBE, so that may be r²SCAN's known excess of magnetism."]}}]}, "the_modified_layer": {"about": "All in r²SCAN+rVV10, as means over each group. For the surface's own atoms, two numbers are the values before and after the modification. Bonds are judged by distance. A back bond joins two of the starting surface's atoms, other than H and terminal groups, and counts as broken once it's 25% longer or another atom has gone into it. ICOHP (more negative for a stronger covalent bond, and not a bond energy) and the bond order ICOBI come from our DFT code's own, still provisional projection, and compare only between bonds of the same elements. Bader's charges are left out where their basins are in doubt. Löwdin's depend on the projection, and show only trends.", "added_atoms": [{"atoms": "4 O, bonded to 3 Al", "height_over_those_Å": 0.7, "Bader_charge_e": -1.81, "Löwdin_charge_e": -0.81, "O–Al": {"length_Å": 1.84, "ICOHP_eV": -5.17, "ICOBI": 0.51}}], "lowest_and_highest_added_atom_over_the_starting_top_Å": [1.28, 1.28], "mean_distance_to_the_nearest_like_added_atom_Å": {"O": 2.98}, "the_surface's_atoms": [{"atoms": "4 Al, bonded to 1 O of the added atoms", "rise_Å": 0.06, "Bader_charge_e": [1.72, 2.04], "change_of_Löwdin_charge_e": 0.28, "back_bonds_an_atom": {"before": 6.0, "kept": 4.0, "broken": 2.0, "new": {"Al": 1.0}}, "kept_back_bonds": {"to": "Ru", "length_Å": [2.571, 2.548], "ICOHP_eV": [-1.8, -1.95], "ICOBI": [0.322, 0.352]}}, {"atoms": "4 Al, bonded to 2 O of the added atoms", "rise_Å": 0.86, "Bader_charge_e": [1.72, 1.99], "change_of_Löwdin_charge_e": 0.69, "back_bonds_an_atom": {"before": 6.0, "kept": 1.0, "broken": 5.0, "new": {"Ru": 1.0}}, "kept_back_bonds": {"to": "Ru", "length_Å": [2.578, 2.6], "ICOHP_eV": [-2.08, -2.25], "ICOBI": [0.394, 0.401]}}], "broken_back_bonds_in_the_cell": 32, "the_cell's_net_and_summed_absolute_moments_μB": {"before": [0.01, 6.2], "after": [-0.29, 2.9], "note": "2.4 of that last sum lies on the held atoms at the slab's back, and not in the modified layer."}}, "levels_eV": {"work_function_before_and_after": {"r²SCAN+rVV10": [4.83, 4.69], "RPBE": [4.58, 4.46], "rev-vdW-DF2": [4.93, 4.82]}, "its_change": {"r²SCAN+rVV10": -0.14, "RPBE": -0.12, "rev-vdW-DF2": -0.11}}, "other_structures": {"others_that_r²SCAN+rVV10_relaxed_to_within_0.01_to_0.2_eV_a_cell": 0, "some_with_other_sites_or_bonds (which needn't be the next lowest)": [{"r²SCAN+rVV10_energy_above_this_one_eV_a_cell": 1.97, "added_atoms": "2 O bonded to 1 Al and 2 Ru; 2 O bonded to 2 Al and 2 Ru. Broken bonds of the surface's own: 0."}, {"r²SCAN+rVV10_energy_above_this_one_eV_a_cell": 2.03, "added_atoms": "4 O bonded to 2 Al and 1 Ru. Broken bonds of the surface's own: 0."}, {"r²SCAN+rVV10_energy_above_this_one_eV_a_cell": 3.47, "added_atoms": "2 O bonded to 2 Al and 1 Ru; 1 O bonded to 2 Al and 2 Ru; 1 O bonded to 2 Al and 4 Ru, with at least one of those over 0.6 Å above it. Broken bonds of the surface's own: 0."}]}, "structure": {"about": "Relaxed in r²SCAN+rVV10, in Cartesian Å, and without its 32 deepest atoms.", "cell": [[11.907, 0.0, 0.0], [-5.954, 8.42, 0.0], [0.0, 0.0, 26.0]], "added": ["O 4.46 7.31 9.57", "O -1.49 7.31 9.57", "O 1.49 7.31 9.57", "O -4.47 7.31 9.57"], "others": ["Al -2.98 8.32 9.14", "Al 2.98 8.32 9.14", "Al 5.95 8.32 9.14", "Al 0.00 8.32 9.14", "Al -1.49 5.97 8.34", "Al 1.49 5.97 8.34", "Al 4.46 5.97 8.34", "Al 7.44 5.97 8.34", "Ru 7.44 1.84 8.26", "Ru 4.46 1.84 8.26", "Ru 1.49 1.84 8.26", "Ru 10.42 1.84 8.26", "Ru 0.00 3.90 8.23", "Ru 5.95 3.90 8.23", "Ru 2.98 3.90 8.23", "Ru 8.93 3.90 8.23", "Ru 0.00 6.34 6.31", "Ru 5.95 6.34 6.31", "Ru 2.98 6.34 6.31", "Ru -2.98 6.34 6.31", "Al 1.49 8.41 6.21", "Al 4.47 8.41 6.21", "Al -1.49 8.41 6.21", "Al -4.47 8.41 6.21", "Ru 5.95 2.12 6.20", "Ru 8.93 2.12 6.20", "Ru 2.98 2.12 6.20", "Ru 0.00 2.12 6.20", "Al -1.49 4.25 6.16", "Al 1.49 4.25 6.16", "Al 4.47 4.25 6.16", "Al 7.44 4.25 6.16"]}, "notes_on_the_results": {"doubts": ["It's magnetic in r²SCAN+rVV10 (2.9 μB over all atoms) but hardly or not at all in RPBE, so that may be r²SCAN's known excess of magnetism.", "Of the starting surface: It's magnetic in r²SCAN+rVV10 (6.2 μB over all atoms) but hardly or not at all in RPBE, so that may be r²SCAN's known excess of magnetism."]}, "run_times": ["r²SCAN+rVV10 relaxation of the starting surface in our DFT code, with other functionals' single points (64 atoms): 1,956 s on 16 vCPUs (AMD EPYC).", "r²SCAN+rVV10 relaxations of a gas in our DFT code, with other functionals' single points, 6 runs (1 to 3 atoms): 29 to 938 s each on 8 vCPUs (AMD EPYC).", "relaxations with the treatment undone, on the learned potential PET-MAD-S (1.6): 15 s on 32 vCPUs (AMD EPYC 9755).", "r²SCAN+rVV10 relaxations of the surfaces that products leave behind, in our DFT code, with other functionals' single points, 2 runs (63 to 66 atoms): 566 to 3,123 s each on 32 vCPUs (AMD EPYC, Intel Xeon 6975P-C).", "basin hopping on the learned potentials PET-MAD-XS and PET-MAD-S (1.6), 3 runs (68 atoms): 444 to 593 s each on 16 vCPUs (Intel Xeon).", "r²SCAN+rVV10 relaxations of a coverage's candidates in our DFT code, with other functionals' single points, 2 runs (68 atoms): 1,379 to 5,577 s each on 32 vCPUs (AMD EPYC, Intel Xeon 6975P-C).", "relaxations with a learned potential, and not DFT, 2 runs (68 atoms): 1 s each on one shared H100."]}